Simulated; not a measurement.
{"formula": "Ta2Ni9Ir", "space_group": "P-1", "property": "electric field gradients and quadrupole couplings", "method": {"name": "r²SCAN", "program": "our DFT code", "known_error": "These runs use's own PAW data, which differ from the ground state's."}, "notes": ["The gradients are for atoms at rest. Vzz is the tensor's principal value of largest size. A coupling is the size of eQVzz/h, for the isotope's tabulated quadrupole moment Q (Stone, IAEA, INDC(NDS)-0833, 2021). A site's number counts its element's sites in the structure's order.", "Spin–orbit coupling is left out, which can move the gradients at and beside Ta and Ir. In our tests it moved some heavy elements' by next to nothing, and Bi's in Bi₂Se₃ by over half."], "caution": "Some of these results are doubtful; see the notes after them.", "structure": {"cell": {"a": 4.395, "b": 5.792, "c": 6.278, "alpha": 68.99, "beta": 89.88, "gamma": 75.15}, "sites": [["Ta", "2i", 0.4061, 0.2776, 0.9183], ["Ni", "1a", 0, 0, 0], ["Ni", "2i", 0.0788, 0.2472, 0.5871], ["Ni", "2i", 0.1644, 0.4862, 0.1801], ["Ni", "2i", 0.2394, 0.7658, 0.75], ["Ni", "2i", 0.339, 0.9959, 0.3348], ["Ir", "1h", 0.5, 0.5, 0.5]], "relaxed_in": "r²SCAN", "starting_structure": "a calculated one from the Alexandria database"}, "values": {"sites": {"Ta": {"Vzz_1e21_V_per_m2": 3.55, "asymmetry": 1.0, "isotope": "181Ta", "quadrupole_coupling_size_MHz": 272, "highest_NQR_line_MHz": 52.0}, "Ni1": {"Vzz_1e21_V_per_m2": -4.78, "asymmetry": 0.96, "isotope": "61Ni", "quadrupole_coupling_size_MHz": 18.7, "highest_NQR_line_MHz": 10.7}, "Ni2": {"Vzz_1e21_V_per_m2": 3.51, "asymmetry": 0.38, "isotope": "61Ni", "quadrupole_coupling_size_MHz": 13.7, "highest_NQR_line_MHz": 7.03}, "Ni3": {"Vzz_1e21_V_per_m2": 2.69, "asymmetry": 0.45, "isotope": "61Ni", "quadrupole_coupling_size_MHz": 10.6, "highest_NQR_line_MHz": 5.45}, "Ni4": {"Vzz_1e21_V_per_m2": 2.02, "asymmetry": 0.72, "isotope": "61Ni", "quadrupole_coupling_size_MHz": 7.92, "highest_NQR_line_MHz": 4.29}, "Ni5": {"Vzz_1e21_V_per_m2": 2.71, "asymmetry": 0.59, "isotope": "61Ni", "quadrupole_coupling_size_MHz": 10.6, "highest_NQR_line_MHz": 5.6}, "Ir": {"Vzz_1e21_V_per_m2": 13.3, "asymmetry": 0.2, "Vzz_axis": "towards a neighbouring Ta", "isotope": "191Ir", "quadrupole_coupling_size_MHz": 261, "highest_NQR_line_MHz": 132}}}, "ground_state": {"method": "r²SCAN", "program": "our DFT code", "energy_above_hull_meV_per_atom": 121, "magnetic_order": "none"}, "notes_on_the_results": {"notes": ["By Löwdin's projections in our DFT code, Ir's d orbitals hold 8.03 electrons, and dxy + dx²−y² − (dxz + dyz)/2 − dz² is +0.01, with z along the axis of Vzz. These counts move charge from anions to cations, so they compare only between sites with like neighbours, and to about 0.03 electron. A positive imbalance makes Vzz more positive, but uneven p orbitals, which aren't counted, often outweigh it.", "The gradient at Ir is less sure than the known error says.", "The gradient at Ni1, Ni2, Ni3, Ni4 and Ni5 is less sure than the known error says. In our repeats of gradients over 0.3 × 10²¹ V/m² that passed our other checks, our DFT code's and VASP's sizes differed by over a quarter at 17 of 48 sites of Ni, against 4% of the sites of most other elements.", "At Ta, Ni1, Ni2, Ni3, Ni4 and Ni5, a coarser mesh of k-points may change the gradient by up to a quarter, or by 0.04 × 10²¹ V/m² where it is small.", "Where the asymmetry is near 1, Vzz's sign and axis say little."]}, "run_times": {"this_property": ["Our DFT code, r²SCAN single point with electric field gradients (12 atoms, 1,440 k-points): 2.4 min on 16 vCPUs (Intel Xeon).", "Our DFT code, r²SCAN single point with electric field gradients on a coarser k-mesh as a check (12 atoms, 672 k-points): 45 s on 16 vCPUs (Intel Xeon).", "Our DFT code, r²SCAN single point (12 atoms, 672 k-points): 73 s on 16 vCPUs (Intel Xeon).", "Together these used 69 vCPU-minutes."]}}